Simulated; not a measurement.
{"formula": "Er2Sn2O7", "space_group": "Fd-3m", "property": "large polarons", "method": {"name": "r²SCAN, by Fröhlich's model and Feynman's solution of it, from the band masses, the Born charges and the vibrations at Γ", "program": "our DFT code", "known_error": "In our tests on six simple semiconductors and halides, the electrons' coupling lay within 20% of the value that follows from measurements in five (listed by Devreese, arXiv:cond-mat/0004497) and was half of it in CuCl (whose measured phonon we took from memory), and holes, edges of d or f bands and compounds of Pb, Bi or Po weren't tested; none of those tests used our PAW files with 4f in the core."}, "notes": ["Spin–orbit coupling is left out. Where an edge is made of the levels of Sn, other than s levels, it can change that carrier's mass severalfold, and the other values change with the mass.", "With 4f held in the core, the band edges are those of the other electrons, and the real crystal may have a 4f level between them.", "Masses are in electron masses, at the polar phonons' energy from each band edge, and α is the Fröhlich coupling. The model leaves out short-range forces, which can trap a carrier whatever its α.", "The remaining notes are on the crystal's structure and ground state.", "Er is calculated as trivalent, with its 4f electrons held in the core, so their moment and levels are left out. Its PAW file is pslibrary's, regenerated with an added f projector that was set by agreement with VASP.", "The gap in r²SCAN is usually too narrow, but the 4f levels that are left out, above all Pr's and Tb's, can really lie inside a wide gap, and make the real one narrower still.", "The ground state's values with spin–orbit coupling are our DFT code's without it, plus the changes that VASP finds in r²SCAN, since our DFT code can't add it with our PAW files that hold 4f electrons in the core."], "structure": {"origin_choice": 2, "cell": {"a": 10.328}, "sites": [["Er", "16c", 0, 0, 0], ["Sn", "16d", 0.5, 0.5, 0.5], ["O", "8a", 0.125, 0.125, 0.125], ["O", "48f", 0.4105, 0.125, 0.125]], "relaxed_in": "r²SCAN", "starting_structure": "a calculated one from the Materials Project"}, "values": {"electron_frohlich_coupling": 1.85, "electron_polaron_binding_meV": 110, "electron_polaron_mass_m_e": 0.5, "hole_frohlich_coupling": 4.0, "hole_polaron_binding_meV": 246, "hole_polaron_mass_m_e": 5.1, "mean_longitudinal_polar_phonon_meV": 58}, "ground_state": {"method": "r²SCAN", "program": "our DFT code", "energy_above_hull_meV_per_atom": 0, "magnetic_order_without_4f_moments": "none"}, "notes_on_the_results": {"notes": ["ε∞ is 4.01 and ε₀ is 19.2, and 1/ε∞ − 1/ε₀, as a mean over directions, is 0.198. The longitudinal polar modes that screen most lie between 30 and 88 meV.", "Electrons, at Γ: the conductivity mass is 0.35, and α uses ⟨√m⟩² = 0.35. Summed over the polar modes, α is 1.85, and with a mean phonon of 58 meV the length √(ħ/2mω) is 13.7 Å. The polaron is bound by 110 meV, and its mass is 0.50.", "Holes, at Γ: the conductivity mass is 1.9, and α uses ⟨√m⟩² = 1.6, over 3 bands. Summed over the polar modes, α is 4.00, and with a mean phonon of 58 meV the length √(ħ/2mω) is 6.3 Å. The polaron is bound by 246 meV, and its mass is 5.1. The bands' mixing, which is left out, would make the polaron heavier. By direction and band, the masses run from about 0.41 to 4.1 or more, so one mass stands for them only roughly."]}, "run_times": {"this_property": ["Our DFT code, r²SCAN DFPT Γ-point phonons, permittivity and Born charges with their ground state (22 atoms, 4×4×4 k-mesh, 4×4×4 k-mesh for the field's response in a reduced basis): 5.3 min on 16 vCPUs (AMD EPYC).", "Our DFT code, r²SCAN single point with band energies (22 atoms, 4×4×4 k-mesh, bands at 49 k-points): 6 s on 16 vCPUs (AMD EPYC).", "Together these used 87 vCPU-minutes."]}}